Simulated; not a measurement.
{"formula": "Cs3Rb3Te2Se4", "space_group": "P-62m", "property": "band gap", "method": {"name": "HSE06, without phonons or spin–orbit coupling, but for the values that name the coupling", "program": "dft", "known_error": "In our tests on 150 semiconductors to which it gave 1 to 4 eV, HSE06 missed the measured gap by 0.3 eV on average, and was up to about 1 eV too narrow in ionic ones."}, "notes": ["The change that spin–orbit coupling makes to the gap is from HSE06 made self-consistent with it.", "In our tests on 16 gaps under 4 eV, HSE06 with the coupling was 0.2 eV narrower than measured on average, and it can be 1 eV narrower in an ionic crystal."], "values": {"band_gap_eV": 1.45, "gap_type": "indirect", "valence_top_at": "Γ", "conduction_bottom_at": "A", "least_direct_gap_eV": 1.7, "least_direct_gap_at": "A", "band_gap_with_spin_orbit_eV": 1.22, "least_direct_gap_with_spin_orbit_eV": 1.64}, "structure": {"cell": {"a": 9.648, "c": 6.528}, "sites": [["Cs", "3f", 0.3693, 0, 0], ["Rb", "3g", 0.6694, 0, 0.5], ["Te", "2e", 0, 0, 0.2138], ["Se", "4h", "1/3", "2/3", 0.3153]], "relaxed_in": "r²SCAN+rVV10", "starting_structure": "a calculated one from the Open Quantum Materials Database"}, "ground_state": {"method": "r²SCAN+rVV10", "program": "dft", "energy_above_hull_meV_per_atom": 32, "band_gap_eV": 0.93, "band_gap_with_spin_orbit_eV": 0.73, "magnetic_order": "none"}, "run_times": {"this_property": ["HSE06 single point with band energies, 2 runs (12 atoms): 11 s (12 k-points, bands at 1 k-point) and 24 s (36 k-points, bands at 2 k-points) on 16 vCPUs (AMD EPYC).", "HSE06+SOC single point with band energies (12 atoms, 12 k-points, bands at 1 k-point): 47 s on 32 vCPUs (AMD EPYC).", "Together these used 34 vCPU-minutes."]}}